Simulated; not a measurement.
{"formula": "MgZrFe4", "space_group": "F-43m", "property": "magnetic ground state among collinear orders", "method": {"name": "r²SCAN", "program": "dft", "known_error": "On metals of V to Ni other than oxides and halides in our tests, it told rightly whether a magnet has a net moment or is an antiferromagnet in 82 of 96, made strong magnets' net moments 14% too large on average, and gave moments to 13 of 22 that have no magnetic order. Its competing phases and elements may have used any of our builds. Put on one zero, their energies agreed within 0.13 meV per atom in nine of ten, but about one magnetic run in fifty ended in another state."}, "notes": ["The moments are spins alone, and a site's is that within a sphere whose radius is about 0.4 of its atom's shortest bond.", "Moments that are too large can reverse the polarisation's sign, as they do in iron.", "r²SCAN puts the magnetic metals Cr, Fe and Co too low in energy beside many of their compounds, so one that has been made can seem unstable, most of all where that element is among its competing phases.", "In our tests r²SCAN made most magnetic metals' net moments too large, a few by over half. A weak moment can be several times too large, and even a large one may not be real."], "caution": "Some of these results are doubtful; see the notes after them.", "structure": {"cell": {"a": 7.026}, "sites": [["Mg", "4a", 0, 0, 0], ["Zr", "4c", 0.25, 0.25, 0.25], ["Fe", "16e", 0.6241, 0.6241, 0.6241]], "relaxed_in": "r²SCAN", "starting_structure": "a calculated one from the Open Quantum Materials Database"}, "values": {"magnetic_order": "ferrimagnetic", "kind_of_order_is_decided_in_this_method": true, "net_moment_μB_per_formula_unit": 7.97, "magnetisation_T": 1.07, "site_moments_μB": {"Mg": -0.18, "Zr": -0.77, "Fe": 2.51}, "spin_polarisation_at_fermi_level_percent": -70, "list_of_orders": [{"order": "parallel spins on Fe with Zr opposed", "energy_meV_per_magnetic_atom": 0}, {"order": "spins opposed in none of the Fe–Fe pairs at 2.47 Å and half at 2.50 Å", "energy_meV_per_magnetic_atom": 70}, {"order": "spins opposed in none of the Fe–Fe pairs at 2.47 Å and 2/3 at 2.50 Å", "energy_meV_per_magnetic_atom": 105}, {"order": "spins opposed in half of the Fe–Fe pairs at 2.47 Å and none at 2.50 Å", "energy_meV_per_magnetic_atom": 129}]}, "ground_state": {"method": "r²SCAN", "program": "dft", "energy_above_hull_meV_per_atom": 71}, "notes_on_the_results": {"notes": ["By their coarse meshes of k-points, the list's energies can be several meV off.", "The polarisation is averaged over about 0.1 eV, and is negative since it favours the minority spin.", "This is the lowest state found from nine collinear starts. The list's distances and energies, per Fe, are from rougher runs with fewer k-points, on the structure relaxed from parallel spins. With the two compared states relaxed and with the full k-points, the best other state whose large spins aren't parallel lies 65 meV per Fe higher. The list leaves out further states, from +181 up."]}}